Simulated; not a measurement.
{"formula": "CaIrF6", "space_group": "C2/m", "property": "a calculation that gave no result", "of": {"calculation": "magnetocrystalline anisotropy", "settings": {"functional": "r2SCAN", "self-consistent": false}}, "method": {"name": "magnetocrystalline anisotropy, for the crystal as relaxed in r²SCAN+rVV10", "program": "dft"}, "notes": ["The remaining notes are on the crystal's structure and ground state.", "Without a U, the gap in r²SCAN+rVV10 of a compound with moments on an open d shell can be several times too narrow.", "The magnetic orders were compared without spin–orbit coupling, which is strong on Ir, and can change which is lowest.", "r²SCAN+rVV10 can choose the wrong magnetic order, or give one to a crystal that really has none."], "caution": "The crystal's structure or ground state is in some doubt; see the notes after the results.", "structure": {"cell": {"a": 5.486, "b": 7.718, "c": 5.103, "beta": 100.62}, "sites": [["Ca", "2a", 0, 0, 0], ["Ir", "2d", 0, 0.5, 0.5], ["F", "4i", 0.2197, 0, 0.6727], ["F", "8j", 0.1737, 0.3359, 0.7627]], "relaxed_in": "r²SCAN+rVV10", "starting_structure": "a calculated one from the Alexandria database"}, "ground_state": {"method": "r²SCAN+rVV10", "program": "dft", "energy_above_hull_meV_per_atom": 23, "magnetic_order": "antiferromagnetic", "kind_of_order_is_decided_in_this_method": false}, "notes_on_the_results": {"notes": ["The anisotropy is not settled, since second variation couldn't be solved, and self-consistent runs alone aren't made for an order of so low a symmetry. The finest k-mesh has 72 points, with a smearing of 0.05 eV.", "The remaining notes are on the crystal's structure and ground state.", "The crystal lies 23 meV per atom above another structure of this formula, one built by analogy with a form of CaRhF₆, in space group R-3.", "The magnetic order is undecided, since the lowest states are too close to rank with confidence.", "The gap depends on the order: in r²SCAN+rVV10 and on the same k-points, another state, with a net moment of 1.0 μB per formula unit, has a gap that is 0.17 eV narrower."]}, "run_times": {"this_calculation": ["r²SCAN single point with force-theorem magnetic anisotropy, stopped by an error (16 atoms, 72 k-points, spin-polarised): 26 s on 16 vCPUs (AMD EPYC).", "r²SCAN single point (16 atoms, 72 k-points, spin-polarised): 15 s on 16 vCPUs (AMD EPYC).", "pymatgen, Ewald sums of magnetic dipoles: 1 s on 4 vCPUs (AMD EPYC).", "Together these used 11 vCPU-minutes."]}}